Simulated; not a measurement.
{"what": "The least recoil energy that knocks SiF₃ off a surface, as in sputtering and in the ion step of plasma atomic layer etching", "surface": "Si(100)-(2×1), with one H on each dimer atom, then modified (added HF: 6 in the cell, or 5.1 per nm²)", "kick": "It's given to the group SiF₃, led by its Si, along the outward normal. All its atoms get the same velocity, whereas a real collision usually hits one. Of a recoil of the Si alone, only 33% would be the motion of the group as a whole, so its threshold could be quite different.", "series": "Other records change the material, its ending, the modifier, its coverage, the kicked atoms or the angle.", "method": "Born–Oppenheimer molecular dynamics in plane-wave PAW DFT, with r²SCAN in VASP, a cutoff of 400 eV and no dipole correction. It has a shifted 2×2 mesh, Gaussian smearing of 0.08 eV, whose free energy it follows, and the PAW files F, H and Si.", "search": "The kicked atoms are given one common velocity, and the rest start still, at 0 K. Velocity Verlet moves them on VASP's forces, with no thermostat and a time step that keeps each move under about 0.1 Å. As bonds stretch, the electrons are solved again from spin-polarised starts, and a lower state is taken. A trial near the threshold then goes back to about where that state became the lower. The energy that it still gains is added to the outward motion of the kicked atoms and their ligands. A trial ends once the leading atom has turned back, or has come clear, with whatever it carries, by 2.5 Å more than the covalent radii's sum and at least 4 Å, or by 0.8 Å less once it's over the whole slab and pulled by under 0.2 eV/Å. One that does neither in 1.6 ps or 700 steps, or that nears the slab's next image, counts as not leaving. One that is clear counts as leaving if it has energy to spare. That is its kinetic energy along the normal, less the binding that remains and the numerical drift of the total energy, of which a hot molecule, or one with atoms that weren't kicked, is charged only its rise's share. The binding comes from the slab and the fragment calculated apart, each neutral and as it stands. Kicks are tried until one that takes it off and one that doesn't lie within 6%. That assumes that a stronger kick never does less, which can fail where the atom runs into others or can take them with it. Where that seemed likely, a weaker kick was tried too.", "limits": "This is one site and one direction, and counts only the first flight. What leaves is taken to be neutral, and the electrons stay in their lowest state that was found. Their total spin is free to change, which a real flight may be too quick for, and would then cost more. There are no vibrations, which would spread the threshold, and no spin–orbit coupling, which would lower it for a heavy open-shell atom. It isn't the ion energy at which sputtering begins, since an ion passes on only part of its energy, and that has to be turned outwards.", "check_against_measurements": "Three thresholds in r²SCAN were checked against electron-beam damage. A threshold's largest part is the energy to free an atom, which was checked by 24 elements' cohesive energies, without zero-point or spin–orbit terms. In r²SCAN those are a mean of 0.36 eV (6%) off, and the differences between elements 0.51 eV (25%), of which 94% have the right sign. The three thresholds meet the marks that were set beforehand, but those differences miss theirs, of 20%, so a comparison between elemental solids is rough. Si's own cohesive energy is 4.67 eV, 0.2% over its sublimation enthalpy at 298 K (CODATA, 1989). Its bonds to other elements weren't checked.", "slab": "F₆H₃₀Si₅₆, over 118 Å². The slab was cut from the bulk crystal, with 7 atomic layers and an H-capped back. The lowest 2 layers and their H are held. Of the surface before its modification: This is the flat monohydride, whereas a wafer that was last cleaned in HF is rougher and richer in H. The modified layer is the lowest, in r²SCAN+rVV10 in our DFT code, of those that learned potentials proposed after 10,684 trial structures. A plasma leaves a layer that is less ordered, and often thicker. Its lattice is r²SCAN+rVV10's, from our DFT code. Its free atoms were relaxed in r²SCAN in VASP, to a largest force of 0.04 eV/Å.", "threshold_in_r²SCAN": {"eV": 5.25, "between_eV": [5.13, 5.412], "found": "where the spare energy vanishes, by interpolation", "the_Si_leaves_just_above_it_as": "SiF₃", "ratio_to_the_frozen_removal_energy": 1.62}, "the_kicked_atoms": {"about": "In r²SCAN, before the kick. Bonds are judged by distance, up to 1.25 times the covalent radii's sum, but none is counted between a compound's cations, and only one for an H on a non-metal. Bader's charges scatter by about 0.1 e between like atoms, and divide a bond between the host's own atoms unreliably.", "kicked_mass_Da": 85.1, "depth_of_the_Si_under_the_highest_atom_Å": 1.48, "bonds_to_the_rest_Å": {"Si–Si": [2.32]}, "bonds_within_the_group_Å": {"Si–F": [1.59, 1.59, 1.59]}, "Bader_charges_e": {"the_kicked_Si": 2.12, "the_whole_group": -0.41, "mean_of_the_atoms_that_hold_it": {"Si": 0.81}}, "the_slab's_gap_on_these_k_points_eV": 1.88}, "frozen_removal_energy": {"about": "The energy to take the kicked atoms far away with every atom frozen, theirs and the slab's, as single points on the r²SCAN structure. The slab and the free atoms are each neutral, and each the lowest that a few starting spins led to. The other methods start from r²SCAN's electronic states, and only rVV10 has long-range dispersion. Nothing relaxes, so it's more than a desorption energy.", "eV": {"r²SCAN": 3.24, "r²SCAN+rVV10": 3.45, "PBEsol": 3.32, "RPBE": 2.82, "HSE06": 3.21}, "the_methods": "agree that it costs energy", "spread_eV": 0.63, "spread_%_of_r²SCAN's": 19.4, "moments_in_r²SCAN_μB": {"free SiF₃": 1, "the slab that is left": 1.0}}, "trials_in_r²SCAN": [{"kick_eV": 4.83, "outcome": "the Si turned back", "after_fs": 181, "steps_calculated": 121, "highest_rise_of_the_group's_centre_Å": 2.58, "drift_of_the_total_energy_%_of_the_kick": 2.0}, {"kick_eV": 5.13, "outcome": "SiF₃ comes clear, but would fall back", "after_fs": 697, "steps_calculated": 467, "highest_rise_of_the_group's_centre_Å": 3.48, "kinetic_energy_along_the_normal_eV": 0.03, "binding_that_remains_eV": 0.04, "spare_eV": -0.02, "gained_by_changes_of_spin_state_eV": 0.03, "drift_of_the_total_energy_%_of_the_kick": 2.5}, {"kick_eV": 5.412, "outcome": "SiF₃ leaves", "after_fs": 540, "steps_calculated": 366, "highest_rise_of_the_group's_centre_Å": 4.4, "kinetic_energy_along_the_normal_eV": 0.06, "binding_that_remains_eV": 0.01, "spare_eV": 0.03, "gained_by_changes_of_spin_state_eV": 0.03, "drift_of_the_total_energy_%_of_the_kick": 2.3}, {"kick_eV": 5.71, "outcome": "SiF₃ leaves", "after_fs": 292, "steps_calculated": 203, "highest_rise_of_the_group's_centre_Å": 4.36, "kinetic_energy_along_the_normal_eV": 0.32, "binding_that_remains_eV": 0.02, "spare_eV": 0.27, "gained_by_changes_of_spin_state_eV": 0.03, "drift_of_the_total_energy_%_of_the_kick": 2.0}, {"kick_eV": 6.037, "outcome": "SiF₃ leaves", "after_fs": 199, "steps_calculated": 143, "highest_rise_of_the_group's_centre_Å": 4.12, "kinetic_energy_along_the_normal_eV": 0.82, "binding_that_remains_eV": 0.01, "spare_eV": 0.78, "gained_by_changes_of_spin_state_eV": 0.03, "drift_of_the_total_energy_%_of_the_kick": 1.3}], "the_slowest_flight_that_left": {"about": "In r²SCAN, after the kick of 5.412 eV. The rise, the kinetic energy and the pull are along the normal, for the centre of mass of the kicked atoms with any ligands that hung on them, less any that have broken away. Their moment is that within the PAW spheres, which hold only part of it.", "columns": ["fs", "rise_Å", "kinetic_energy_eV", "the_cell's_potential_energy_eV", "pull_back_eV_per_Å", "moment_μB"], "rows": [[14.8, 0.51, 4.86, 0.48, 1.71, 0.0], [31.3, 1.03, 3.85, 1.26, 2.09, 0.0], [49.3, 1.52, 2.81, 2.03, 2.17, 0.0], [71.8, 2.03, 1.75, 2.83, 2.1, 0.0], [100.3, 2.5, 0.81, 3.77, 1.78, 0.0], [164.8, 3.01, 0.07, 4.18, 0.34, 0.42], [298.3, 3.5, 0.07, 4.14, 0.0, 0.47], [430.3, 4.0, 0.06, 4.14, -0.1, 0.46]], "hardest_pull_eV_per_Å": 2.22, "at_a_rise_of_Å": 1.37, "as_SiF₃_comes_clear": {"angle_from_the_normal_deg": 68, "kinetic_energy_of_its_sideways_motion_eV": 0.36, "kinetic_energy_of_its_rotation_and_vibration_eV": 0.24, "kinetic_energy_of_the_slab_eV": 0.78, "largest_move_of_an_atom_of_the_slab_Å": 1.78}}, "tests_of_the_method": {"The frozen removal energy in r²SCAN on a Γ-centred 3×3 mesh": {"eV": 3.24, "difference_eV": 0.0, "difference_%": 0.1}, "The whole search in PBEsol, on the slab relaxed in it at the same lattice": {"eV": 5.18, "difference_eV": -0.07, "difference_%": -1.3, "between_eV": [5.097, 5.377]}, "The whole search in RPBE, on the slab relaxed in it at the same lattice": {"eV": 4.18, "difference_eV": -1.07, "difference_%": -20.4, "between_eV": [4.086, 4.268]}}, "structure": {"about": "In Å, with atoms counted from 0.", "cell": [[10.872, 0.0, 0.0], [0.0, 10.872, 0.0], [0.0, 0.0, 26.1]], "symbols": ["Si", "Si", "Si", "Si", "Si", "Si", "Si", "Si", "Si", "Si", "Si", "Si", "Si", "Si", "Si", "Si", "H", "H", "H", "H", "H", "H", "H", "H", "H", "H", "H", "H", "H", "H", "H", "H", "Si", "Si", "Si", "Si", "Si", "Si", "Si", "Si", "Si", "Si", "Si", "Si", "Si", "Si", "Si", "Si", "Si", "H", "H", "H", "H", "H", "Si", "Si", "Si", "Si", "Si", "Si", "Si", "Si", "Si", "Si", "Si", "Si", "Si", "Si", "Si", "Si", "Si", "Si", "Si", "Si", "Si", "Si", "H", "H", "H", "F", "H", "F", "F", "H", "H", "H", "Si", "F", "F", "F", "H", "H"], "positions": [[5.436, 5.436, 2.928], [8.154, 8.154, 2.928], [5.436, 0.0, 2.928], [8.154, 2.718, 2.928], [0.0, 5.436, 2.928], [2.718, 8.154, 2.928], [0.0, 0.0, 2.928], [2.718, 2.718, 2.928], [9.513, 6.795, 4.287], [1.359, 9.513, 4.287], [9.513, 1.359, 4.287], [1.359, 4.077, 4.287], [4.077, 6.795, 4.287], [6.795, 9.513, 4.287], [4.077, 1.359, 4.287], [6.795, 4.077, 4.287], [4.63, 4.63, 2.006], [6.242, 6.242, 2.006], [7.348, 7.348, 2.006], [8.959, 8.959, 2.006], [4.632, 10.068, 2.0], [6.239, 0.804, 2.0], [7.35, 1.914, 2.0], [8.957, 3.522, 2.0], [0.804, 6.239, 2.0], [10.068, 4.632, 2.0], [3.522, 8.957, 2.0], [1.914, 7.35, 2.0], [0.806, 0.806, 2.006], [10.066, 10.066, 2.006], [1.912, 1.912, 2.006], [3.524, 3.524, 2.006], [8.151, 5.438, 5.574], [0.0, 8.154, 5.699], [8.16, 0.0, 5.651], [10.869, 2.716, 5.637], [1.386, 6.773, 7.057], [4.038, 9.549, 6.946], [1.387, 1.328, 6.94], [4.051, 4.092, 7.066], [-0.039, 5.392, 8.348], [2.738, 8.204, 8.374], [2.677, 2.662, 8.372], [4.569, 7.293, 9.552], [6.274, 8.991, 9.564], [4.071, 1.332, 9.724], [6.809, 4.108, 9.735], [7.238, 6.379, 12.959], [5.347, 2.807, 11.032], [6.092, 2.059, 12.076], [6.762, 5.298, 13.858], [8.236, 7.214, 13.671], [6.09, 7.224, 12.559], [6.603, 9.291, 10.978], [13.587, 0.001, 5.579], [5.436, 2.715, 5.699], [13.594, -5.438, 5.656], [16.299, -2.714, 5.638], [6.822, 1.326, 7.052], [9.477, 4.108, 6.932], [6.82, -4.109, 6.928], [9.489, -1.332, 7.064], [5.406, -0.04, 8.361], [8.17, 2.771, 8.352], [5.475, -5.395, 8.356], [8.1, -2.749, 8.348], [9.477, -4.102, 9.68], [12.252, -1.315, 9.773], [13.251, 0.999, 13.131], [8.244, -5.491, 11.093], [0.043, 0.041, 8.377], [2.891, -0.126, 11.138], [10.008, 1.889, 9.549], [11.732, 3.58, 9.574], [9.329, 1.224, 11.662], [10.795, -2.696, 11.003], [12.46, 2.225, 12.874], [14.766, -1.162, 11.537], [9.84, -1.876, 11.792], [8.858, 2.358, 12.665], [9.289, -6.409, 11.625], [8.093, 0.227, 11.544], [10.454, 0.416, 12.45], [12.062, 3.915, 10.982], [14.583, 1.407, 13.651], [4.407, 3.743, 11.711], [1.118, 7.051, 12.646], [0.202, 6.232, 13.653], [1.968, 8.06, 13.533], [2.162, 6.012, 12.046], [4.236, 6.938, 10.954], [12.585, 0.138, 14.13]], "held_atoms": [0, 1, 2, 3, 4, 5, 6, 7, 8, 9, 10, 11, 12, 13, 14, 15, 16, 17, 18, 19, 20, 21, 22, 23, 24, 25, 26, 27, 28, 29, 30, 31], "kicked_atoms": [86, 87, 88, 89], "direction_of_the_kick": [0, 0, 1], "moves_of_over_0.2_Å_by_the_end_of_the_trial_at_5.412_eV": {"Si 45": [0.03, 0.01, 0.3], "Si 46": [-0.02, 0.15, 0.29], "Si 47": [-0.09, 0.18, 0.26], "Si 48": [-0.01, 0.1, 0.3], "H 49": [0.0, 0.14, 0.31], "H 51": [-0.18, 0.24, 0.31], "H 52": [-0.23, 0.03, 0.38], "H 53": [0.17, -0.21, 0.04], "Si 58": [0.01, 0.06, 0.22], "Si 62": [0.05, 0.01, 0.24], "Si 63": [0.01, 0.09, 0.27], "Si 68": [0.16, -0.06, 0.35], "Si 69": [-0.02, 0.29, 0.18], "Si 71": [-0.06, 0.01, 0.24], "Si 75": [0.23, -0.18, -0.2], "H 76": [0.13, -0.05, 0.52], "H 77": [-0.11, -0.07, 0.17], "H 78": [1.23, -1.19, 0.48], "F 79": [0.21, -0.11, 0.15], "H 80": [-0.08, 0.27, 0.27], "F 81": [-0.22, 0.23, -0.07], "F 82": [-0.4, -0.5, 0.12], "H 84": [0.22, -0.1, 0.21], "H 85": [-0.06, 0.06, 0.29], "Si 86": [-2.66, 2.6, 5.06], "F 87": [-1.87, 2.08, 3.2], "F 88": [-2.52, 2.5, 3.34], "F 89": [-5.15, 4.33, 5.71], "H 91": [0.26, -0.11, 0.38]}}, "run_times": ["r²SCAN relaxation in VASP (92 atoms): 774 s on 32 vCPUs (Intel Xeon).", "single point in VASP (r²SCAN), 8 runs (88 to 92 atoms): 82 to 419 s each on 32 vCPUs (AMD EPYC, Intel Xeon).", "single points of a free atom or molecule in VASP, in several spin states (r²SCAN), 5 runs (4 atoms): 42 to 112 s each on 16 vCPUs (AMD EPYC, Intel Xeon).", "a leg of a r²SCAN trajectory in VASP, 20 runs (92 atoms): 280 to 5,005 s each on 32 vCPUs (AMD EPYC, Intel Xeon).", "PBEsol relaxation in VASP (92 atoms): 166 s on 32 vCPUs (AMD EPYC).", "a leg of a PBEsol trajectory in VASP, 6 runs (92 atoms): 1,697 to 4,551 s each on 32 vCPUs (AMD EPYC, Intel Xeon).", "single point in VASP (PBEsol), 2 runs (88 atoms): 147 to 170 s each on 32 vCPUs (AMD EPYC).", "single points of a free atom or molecule in VASP, in several spin states (PBEsol), 2 runs (4 atoms): 39 to 43 s each on 16 vCPUs (AMD EPYC).", "RPBE relaxation in VASP (92 atoms): 623 s on 32 vCPUs (AMD EPYC).", "a leg of a RPBE trajectory in VASP, 11 runs (92 atoms): 1,638 to 4,550 s each on 32 vCPUs (AMD EPYC, Intel Xeon).", "single point in VASP (RPBE), 4 runs (88 atoms): 150 to 215 s each on 32 vCPUs (AMD EPYC).", "single points of a free atom or molecule in VASP, in several spin states (RPBE), 4 runs (4 atoms): 35 to 44 s each on 16 vCPUs (AMD EPYC, Intel Xeon).", "single points in VASP (r²SCAN, r²SCAN+rVV10, PBEsol, RPBE), 2 runs (88 to 92 atoms): 126 to 282 s each on 32 vCPUs (AMD EPYC, Intel Xeon).", "single points of a free atom or molecule in VASP, in several spin states (r²SCAN, r²SCAN+rVV10, PBEsol, RPBE) (4 atoms): 225 s on 16 vCPUs (AMD EPYC).", "r²SCAN single point in VASP, with Bader's charges by critic2 (92 atoms): 120 s on 32 vCPUs (AMD EPYC).", "single points in VASP (r²SCAN, HSE06), 2 runs (88 to 92 atoms): 771 to 1,632 s each on 32 vCPUs (AMD EPYC, Intel Xeon).", "single points of a free atom or molecule in VASP, in several spin states (r²SCAN, HSE06) (4 atoms): 86 s on 16 vCPUs (AMD EPYC)."]}